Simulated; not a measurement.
{"material": "amorphous Al₆₀Si₂₃Ta₁₇ oxide", "nominal_atomic_percent": {"Al": 21.54, "O": 64.09, "Si": 8.26, "Ta": 6.1}, "how_its_cells_were_made": "The learned potential PET-MAD-S 1.6 cooled 6 melts of about 101 atoms (starting temperature 3400 to 4200 K) at 75 to 91 K/ps, with its pressure corrected to DFT's, to 45% of their starting temperature, and then to 300 K in a few ps. VASP, in r²SCAN+rVV10 without spin, then relaxed each glass's atoms and volume at 0 K. Springs kept the hot anions from pairing. So fast a quench leaves more disorder than a real glass has, and the composition may really crystallise or unmix.", "cell": "Number 1 of 6. One cell's values scatter about the glass's.", "atoms_in_the_cell": {"Al": 22, "O": 64, "Si": 8, "Ta": 6}, "structure": {"method": "A learned potential's quench, last relaxed in r²SCAN+rVV10 by our DFT code.", "cubic_cell_side_angstrom": 10.646, "positions_angstrom": {"Al": [[7.29, 2.44, 7.24], [3.43, 5.72, 5.89], [0.96, 4.79, 4.61], [3.69, 3.3, 3.28], [0.3, 1.76, 0.07], [6.51, 3.08, 3.57], [0.33, 9.96, 8.6], [4.57, 6.43, 3.72], [10.43, 9.83, 2.0], [5.13, 1.62, 5.8], [8.25, 2.97, 1.51], [1.8, 7.21, 9.82], [5.62, 4.49, 0.83], [7.45, 5.89, 7.62], [3.13, 1.89, 9.45], [0.77, 1.96, 4.71], [3.16, 0.2, 3.94], [2.51, 0.69, 1.31], [2.13, 0.56, 6.56], [10.57, 6.75, 1.21], [2.09, 8.34, 2.92], [8.88, 6.57, 5.14]], "O": [[3.02, 4.27, 1.89], [7.11, 10.16, 3.89], [4.66, 4.82, 10.07], [1.6, 6.18, 0.7], [7.49, 6.05, 5.94], [3.59, 0.91, 5.68], [6.72, 0.86, 6.11], [3.82, 9.08, 7.16], [5.03, 2.49, 4.33], [0.86, 9.97, 6.93], [6.2, 6.18, 0.81], [3.49, 0.17, 10.53], [3.26, 6.96, 2.57], [8.97, 6.19, 1.47], [1.87, 5.98, 8.63], [0.91, 1.97, 6.55], [6.89, 3.24, 0.32], [10.12, 9.94, 3.68], [0.06, 1.17, 8.95], [9.84, 2.37, 4.2], [9.8, 4.89, 4.88], [2.92, 3.45, 8.32], [6.24, 8.93, 6.04], [1.67, 8.97, 9.3], [3.24, 1.58, 2.72], [1.78, 3.28, 4.22], [0.7, 0.35, 1.07], [0.57, 8.24, 1.93], [2.81, 0.63, 8.22], [7.37, 1.76, 2.56], [8.52, 7.49, 3.68], [6.41, 8.7, 1.66], [7.46, 3.26, 5.17], [1.05, 5.73, 3.11], [7.8, 7.89, 10.3], [9.05, 2.46, 7.11], [1.6, 8.34, 4.57], [4.23, 7.21, 5.32], [0.36, 3.77, 8.3], [4.28, 9.54, 4.41], [8.87, 6.52, 8.33], [6.15, 6.77, 8.51], [5.5, 9.37, 9.38], [8.15, 4.03, 2.95], [5.38, 2.65, 7.13], [5.39, 3.87, 2.42], [10.18, 7.47, 5.82], [9.68, 2.67, 0.69], [1.79, 5.05, 6.27], [8.82, 9.82, 5.93], [2.01, 2.18, 0.11], [9.48, 9.18, 8.78], [4.32, 5.41, 7.28], [1.5, 0.38, 4.73], [4.84, 2.33, 9.66], [10.51, 7.29, 10.17], [6.92, 4.25, 8.07], [6.21, 6.37, 3.35], [3.69, 7.74, 10.0], [2.65, 9.89, 2.43], [7.24, 1.61, 8.83], [3.78, 4.97, 4.35], [6.29, 0.64, 0.52], [8.81, 10.03, 1.36]], "Si": [[2.31, 5.63, 2.06], [6.36, 1.85, 10.11], [4.65, 8.77, 5.77], [1.73, 4.57, 7.94], [7.31, 10.08, 5.52], [10.47, 2.33, 7.74], [8.85, 3.6, 4.41], [9.15, 7.72, 9.34]], "Ta": [[4.98, 4.12, 8.37], [5.89, 7.62, 10.07], [7.46, 7.11, 2.2], [0.02, 9.19, 5.3], [7.18, 10.49, 2.03], [3.63, 9.54, 9.09]]}}, "density": {"method": "The volume that VASP's r²SCAN+rVV10 gave after the learned potential's quench.", "known_error": "It was 4% from the measured density (root mean square) in 45 oxide glasses and dense films.", "g_per_cm3": 4.03}, "thermal_conductivity": {"method": "Calculated by the harmonic theory of Allen and Feldman, in r²SCAN+rVV10 without spin, by our plane-wave PAW DFT code. That relaxed the cell's atoms again at its volume, to 0.003 eV/Å, and found its force constants by perturbation theory, at 500 eV and Γ. They were interpolated to 4×4×4 wavevectors, with the long-ranged forces of the Born charges. A mode's diffusivity sums its couplings to the others by the heat flux, and we gave that sum's delta function a Gaussian's standard deviation of 1.4 meV, which is four spacings of the lower half of the modes. The modes have Bose–Einstein statistics, and the structure is frozen at every temperature. Anharmonicity, the long free paths of sound waves, any electrons' heat and a film's interfaces are left out.", "known_error": "It usually reads low, and it failed its check on films. For about 55 bulk oxide glasses at room temperature, it gave a median 0.8 of the measured value, and 0.65 to 1.1 for eight in ten. About a quarter of those were measured as diffusivities, which we multiplied by our own heat capacities. For 19 oxide and nitride films the median was 0.8 too, but that range was 0.5 to 1.6, and it predicted the changes between one laboratory's films no better than assuming none. In–Zn and In–Ga–Zn oxides read 0.45 to 0.75, and no oxide of Hf or Zr could be checked. Other temperatures are nearly unchecked, and the cold values can be much lower still, as Si₃N₄'s was at 100 K.", "at_300_k_w_per_m_k": 0.935, "along_x_y_and_z_at_300_k_w_per_m_k": [0.995, 0.861, 0.948], "by_temperature_w_per_m_k": {"100 K": 0.398, "150 K": 0.596, "200 K": 0.743, "250 K": 0.853, "300 K": 0.935, "400 K": 1.04, "500 K": 1.11, "600 K": 1.15}}, "dielectric_response": {"method": "Perturbation theory in r²SCAN+rVV10 by our DFT code, on a shifted 2×2×2 mesh, with the ions' part from the harmonic modes at Γ. One soft mode can dominate that part in a cell.", "known_error": "These weren't themselves checked against measurements. In 356 oxide cells both constants were a median 2% above those of a method in VASP, whose static constant erred by about 25% against measured oxides. That one was 1.6 to 1.8 times too high for five of nine films with much La or Zr, and only 0.4 to 0.6 of the four highest measured constants, those of Nb₂O₅, SrTa₂O₆, LaLuO₃ and a bismuth borate.", "electronic_dielectric_constant": 2.94, "static_dielectric_constant": 9.16, "mean_born_charges_e": {"Al": 2.87, "O": -1.88, "Si": 3.34, "Ta": 5.1}}, "run_times": ["r²SCAN+rVV10 relaxation, perturbation theory with a field and Allen–Feldman sums in our DFT code (100 atoms): 430 s on 16 vCPUs (AMD EPYC)."]}